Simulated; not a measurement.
{"film": "amorphous In–Sn–Zn oxide (In:Sn:Zn = 4:1:1)", "defect": "one added H", "series": "Added H atoms in amorphous In–Sn–Zn oxide (In:Sn:Zn = 4:1:1), from site to site", "method": "Plane-wave PAW DFT in our DFT code, at the one k-point (¼, ¼, ¼) and at the film's own fixed lattice. r²SCAN found the structures, with the middle of a smooth cutoff at 330 eV in the searches and then at 540 eV. HSE06, DD-PBE0 and HISS are single points at those structures, at 510 eV. DD-PBE0 has 1/ε∞ = 0.248 of exact exchange, by the film's calculated ε∞, and HISS is a double range-separated hybrid. An even number of electrons was relaxed without spin, and then tested for a lower magnetic state in r²SCAN, but in the hybrids only at saddles with a narrow gap. \"HSE06, relaxed\" is no single point, but has each structure converged again in HSE06. At each charge DFT relaxed starting structures about the site, and for a full shell that stayed there a learned potential proposed more. The lowest form at the site was taken, which needn't be the lowest in the cell. Where hops were searched, it then settled, step by step, into any lower minimum that it reaches with its electrons kept, either over less than 0.2 eV or, if that minimum is no hop away, by a way no higher than its lowest hop. Values are for the settled form unless they say otherwise. H was searched throughout one sphere, of radius 3.5 Å about an O, so its forms lie at different places. At +1 it's a hydroxyl. At −1 it was searched as H⁻ on metal, and separately as a hydroxyl beside two electrons that metals trap within 4.2 Å of the H, and a level takes the lower of those in each method unless it says otherwise. That second search mostly began by drawing two metals together as the O between them made way, or by making room for a lone pair on any Sn, Sb or Ge. It had no learned potential, hops or settling, so how fast its form arises is unknown, and charge 0 wasn't started from it. A hop moves an O or H by over 1.5 Å to another site, or changes what an H is bonded to. It keeps any trapped electrons at every minimum and saddle on its way, and in r²SCAN has a barrier back of at least 0.15 eV. Its barrier is r²SCAN's highest saddle over the start, with no zero-point energy or correction for images. Where it has several, those within 0.1 eV of that one were tested too, and some lower ones, as where its prefactor is large. Its rate adds the waiting time over any of them that lengthens the wait by a quarter or more in some method. An untested one may still be the slowest. A rate is along that one way, and counts no time in any minimum but the start. A hop's end may fall further. A single hop may be undone, so these aren't the activation energies of diffusion. Climbing-image nudged elastic bands (NEBs) ran towards the likeliest neighbouring minima. A saddle was sought at each hump, and any that converged was relaxed down both sides, until saddles, or NEBs with no hump, joined the two ends, or a few rounds had run. The lowest hops found are given, with each sort of end in turn. Rates are from harmonic transition-state theory with quantum modes and no thermal expansion, times Skodje and Truhlar's tunnelling factor for a parabolic barrier. A prefactor is one saddle's rate divided by exp(−barrier/kT), so it includes the zero-point energy, which the barrier leaves out. Every method's rate has r²SCAN's prefactor, in which any other mode within 15 cm⁻¹ of zero counts as 15. The modes are the whole cell's, at the lower cutoff. Structures and charges are r²SCAN's. A metal counts as bonded to O and to H within 2.65 and 2.45 Å for In, 2.6 and 2.35 Å for Sn and 2.5 and 2.25 Å for Zn. A bond to O is broken or made if it passes that by 0.15 Å on both sides. Coordinates are in Å from the O, the vacant site, the H or the middle of two H.", "film's_making": "The film is modelled by 6 cubic and periodic cells of 150 atoms, with no surface and no hydrogen of their own. They're fully oxidised (In at +3, Sn at +4, Zn at +2), so no cation dopes them, and they have no carriers. A learned potential cooled each from a melt, at 30 K/ps from 1,900 to 700 K, at no pressure. Its cations began mixed at random, and cells so small can't show whether they would separate. r²SCAN relaxed the cells to zero pressure, though a cube keeps a shear stress, mostly of 1 to 2 GPa, and aged them: it put a vacancy (neutral, and +2) or a proton at each O, or a hydride beside each metal atom, relaxed, undid that and relaxed again, and kept forms that were over 0.04 eV lower with no O–O or metal–metal bond. A wider search can still find lower ones. A sputtered or ALD film isn't made so, and its structure may differ.", "known_errors": "A random sample of defects was repeated, across some tens of amorphous oxides of In or Sn with various other cations. At the same structures, 55 r²SCAN barriers differed in VASP by 0.04 eV (root mean square; 5% of their mean). Against the RPA at the same structures, 227 barriers differed by 14% of their mean in r²SCAN, 8% in HSE06, 7% in DD-PBE0 and 18% in HISS (root mean squares). On average r²SCAN's were 7% lower, and HISS's 7% higher. The following tests are of the same methods in amorphous In–Ga–Zn oxides, and not in this film. At 34 sites r²SCAN's search was repeated with twice the effort and another seed. Of their 50 lowest barriers, 37 stayed within 0.05 eV. The rest moved by a median of 24%, and three several-fold, mostly as the defect began in another form. At the full cutoff and with opposite finite differences, 12 hops' r²SCAN prefactors moved by 0.08 of a decade (root mean square; 20%), but the harmonic approximation itself wasn't tested. Converged again in cells eight times as large, in r²SCAN at the lower cutoff, 61 barriers moved by 0.10 eV (root mean square; 12% of their mean), and most where the defect rearranges the film widely. Nine more had saddles whose filled level lay over r²SCAN's conduction edge or within 0.3 eV of it, and at least four of those ionised. Even with their electrons kept at the defect, the nine fell by 25% on average (17% in HSE06 at those structures), and two by over 75%. ", "lab_check": "Nothing that this method gives for defects in this film has been checked against measurements. Against six measured amorphous oxides with Sn or Mg, HSE06's gaps were on average 31% too narrow, and HISS's and DD-PBE0's 12 and 15% off (root mean squares). What follows is of the same method in oxides of In, Ga and Zn alone. We found no measurement of single hops in a film, or of H⁻'s, so only H⁺'s long-range diffusion was tested. For H⁺ in crystalline In₂O₃, HSE06's diffusivity at 450 °C was 6 times the measured one, within our bar of 30 times, but its activation energy was 44% (0.21 eV) too high, which misses our bar of 25%. In amorphous InGaZnO₄, HSE06's diffusivity (a geometric mean of eight cells) was off from four measured ones by a factor of 12 (from the logarithms' root mean square), within the bar of 30, being about 12 times too low at 100 °C and 19 times too high at 400. Its activation energy was 54% (0.44 eV) over the slope through those four, which misses the bar of 25%, and the other methods' were 46 to 68% over. The search was widened after the first comparison, in which HSE06 had a factor of 14 and 61%. The four are from one study, by way of a later paper's figure, of films rich in H whose ratio we took to be 1:1:1, and don't lie on one line: deuterium's slope up to 200 °C is 0.89 eV, and H's from 300 °C is 1.29. In crystalline ZnO, where we set no bar as measured slopes disagree, HSE06's diffusivity at 300 °C was about 85 times two measured ones, which traps may lower. Models of films' anneals and transistors' drift that were built on like calculations have missed their tests against measurements.", "cell": {"atoms": "In40 Sn10 Zn10 O90", "side_Å": 12.62, "film's_density_g/cm³": 6.72}, "site": "cell 5, site 115, an O that was chosen at random, apart from its cell's others", "charges": [{"charge": "+1", "start": {"hydrogen_is": "a hydroxyl", "hydrogen": [{"nearest_O_Å": 0.992, "next_O_Å": 1.75, "between_those_O_Å": 2.7, "nearest_O's_metals": "Zn at 2.03 Å (4 O), In at 2.18 Å (6 O), Sn at 2.23 Å (6 O)", "Bader_charge_e": 0.64}]}, "search": "15 relaxations at neighbouring places, 38 NEBs and 34 saddles", "hops": [{"hop": "the proton moves to another O", "saddles_on_the_way": 1, "H_moves_Å": [1.54], "film's_change": {"furthest_move": "O by 0.52 Å", "move_over_0.5_Å": "1 O", "bonds_broken": "1 In–O", "bonds_made": "1 In–O"}, "saddle": {"its_unstable_mode_moves_most": "H", "hydrogen": [{"nearest_O_Å": 1.211, "next_O_Å": 1.3, "between_those_O_Å": 2.5, "nearest_O's_metals": "Zn at 2.04 Å (4 O), Sn at 2.13 Å (6 O), In at 2.20 Å (6 O)", "Bader_charge_e": 0.63}], "atoms_within_3.5_Å_of_the_moving_H_xyz": "H 0.00 0.00 0.00; O -1.15 -0.37 0.05; O 1.18 0.52 0.11; O 0.43 -0.65 -2.44; Sn -1.79 0.85 1.68; O -1.10 2.34 0.42; O 0.06 1.08 2.51; In 2.23 0.07 -1.69; Sn 1.94 0.37 2.06; Zn -2.81 -0.04 -1.10; In -1.71 -2.33 0.89; In -0.69 0.90 -3.06; O 0.20 -2.95 1.44; Sn 0.61 3.03 1.16; O 2.76 -1.46 1.48; O -2.40 -0.93 2.37", "imaginary_wavenumber_cm⁻¹": 1101}, "end": {"hydrogen_is": "a hydroxyl", "hydrogen": [{"nearest_O_Å": 0.987, "next_O_Å": 2.0, "between_those_O_Å": 2.98, "nearest_O's_metals": "In at 2.18 Å (5 O), Sn at 2.19 Å (6 O)", "Bader_charge_e": 0.61}]}, "end_over_the_start_eV": {"r²SCAN": 0.31, "HSE06": 0.2, "DD-PBE0": 0.21, "HISS": 0.15, "HSE06, relaxed": 0.2}, "barrier_eV": {"r²SCAN": 0.7, "HSE06": 0.67, "DD-PBE0": 0.67, "HISS": 0.73, "HSE06, relaxed": 0.67}, "barrier's_range_across_methods": {"eV": 0.06, "percent_of_their_mean": 9}, "zero-point_change_eV": -0.12, "rates": {"100 °C": {"prefactor_THz": 960.0, "log10_of_the_rate_per_second": {"r²SCAN": 5.5, "HSE06": 6.0, "DD-PBE0": 5.9, "HISS": 5.2, "HSE06, relaxed": 5.9}, "range_in_decades": 0.8, "H's_rate_over_D's": 5.5}, "250 °C": {"prefactor_THz": 240.0, "log10_of_the_rate_per_second": {"r²SCAN": 7.6, "HSE06": 8.0, "DD-PBE0": 7.9, "HISS": 7.4, "HSE06, relaxed": 7.9}, "range_in_decades": 0.6, "H's_rate_over_D's": 3.1}, "400 °C": {"prefactor_THz": 130.0, "log10_of_the_rate_per_second": {"r²SCAN": 8.9, "HSE06": 9.1, "DD-PBE0": 9.1, "HISS": 8.7, "HSE06, relaxed": 9.1}, "range_in_decades": 0.5, "H's_rate_over_D's": 2.4}}}, {"hop": "the proton moves to another O", "saddles_on_the_way": 1, "H_moves_Å": [2.07], "film's_change": {"furthest_move": "O by 0.20 Å"}, "saddle": {"its_unstable_mode_moves_most": "H", "hydrogen": [{"nearest_O_Å": 1.232, "next_O_Å": 1.25, "between_those_O_Å": 2.38, "nearest_O's_metals": "Sn at 2.09 Å (6 O), Sn at 2.19 Å (6 O), In at 2.20 Å (6 O)", "Bader_charge_e": 0.6}], "atoms_within_3.5_Å_of_the_moving_H_xyz": "H 0.00 0.00 0.00; O -0.06 1.18 0.35; O -0.46 -1.15 0.17; Sn -0.93 -0.06 1.93; Zn -2.10 -0.89 -0.91; O 2.56 0.27 0.38; O -1.67 0.67 -2.03; O -2.62 0.43 0.60; O 0.96 0.09 2.66; Sn 1.65 2.06 1.16; In 0.12 0.00 -2.91; O 1.33 -1.43 -2.16; In -1.81 2.35 -0.27; In -0.84 -3.17 1.04; O -1.54 -1.83 2.55", "imaginary_wavenumber_cm⁻¹": 1284}, "end": {"hydrogen_is": "a hydroxyl", "hydrogen": [{"nearest_O_Å": 0.975, "next_O_Å": 2.12, "between_those_O_Å": 2.69, "nearest_O's_metals": "Sn at 2.13 Å (5 O), In at 2.23 Å (6 O), Sn at 2.25 Å (6 O)", "Bader_charge_e": 0.61}]}, "end_over_the_start_eV": {"r²SCAN": 0.78, "HSE06": 0.78, "DD-PBE0": 0.78, "HISS": 0.78, "HSE06, relaxed": 0.78}, "barrier_eV": {"r²SCAN": 1.19, "HSE06": 1.23, "DD-PBE0": 1.23, "HISS": 1.33, "HSE06, relaxed": 1.24}, "barrier's_range_across_methods": {"eV": 0.15, "percent_of_their_mean": 12}, "zero-point_change_eV": -0.12, "rates": {"100 °C": {"prefactor_THz": 370.0, "log10_of_the_rate_per_second": {"r²SCAN": -1.4, "HSE06": -2.0, "DD-PBE0": -2.1, "HISS": -3.5, "HSE06, relaxed": -2.1}, "range_in_decades": 2.0, "H's_rate_over_D's": 6.4}, "250 °C": {"prefactor_THz": 76.0, "log10_of_the_rate_per_second": {"r²SCAN": 2.5, "HSE06": 2.0, "DD-PBE0": 2.0, "HISS": 1.0, "HSE06, relaxed": 2.0}, "range_in_decades": 1.4, "H's_rate_over_D's": 3.2}, "400 °C": {"prefactor_THz": 38.0, "log10_of_the_rate_per_second": {"r²SCAN": 4.7, "HSE06": 4.4, "DD-PBE0": 4.3, "HISS": 3.6, "HSE06, relaxed": 4.3}, "range_in_decades": 1.1, "H's_rate_over_D's": 2.4}}}, {"hop": "the proton moves to another O", "saddles_on_the_way": 1, "H_moves_Å": [2.97], "film's_change": {"furthest_move": "O by 0.90 Å", "move_over_0.5_Å": "1 O"}, "saddle": {"its_unstable_mode_moves_most": "H", "hydrogen": [{"nearest_O_Å": 1.223, "next_O_Å": 1.29, "between_those_O_Å": 2.4, "nearest_O's_metals": "Zn at 1.98 Å (4 O), In at 2.13 Å (6 O), Sn at 2.18 Å (6 O)", "Bader_charge_e": 0.6}], "atoms_within_3.5_Å_of_the_moving_H_xyz": "H 0.00 0.00 0.00; O -0.96 -0.18 -0.74; O 0.37 0.41 1.16; Sn -1.54 1.15 0.88; In -1.51 -2.06 0.10; O -0.68 2.56 -0.34; O 2.04 1.60 -0.69; Sn 2.36 0.75 1.16; O 0.46 -2.66 0.58; O -2.25 -0.59 1.57; Zn -2.48 0.26 -1.92; O 3.04 -1.08 0.44; O 0.80 -0.24 -3.16", "imaginary_wavenumber_cm⁻¹": 1305}, "end": {"hydrogen_is": "a hydroxyl", "hydrogen": [{"nearest_O_Å": 0.996, "next_O_Å": 1.89, "between_those_O_Å": 2.88, "nearest_O's_metals": "Sn at 2.09 Å (6 O), Sn at 2.17 Å (6 O)", "Bader_charge_e": 0.62}]}, "end_over_the_start_eV": {"r²SCAN": 0.54, "HSE06": 0.53, "DD-PBE0": 0.53, "HISS": 0.54, "HSE06, relaxed": 0.53}, "barrier_eV": {"r²SCAN": 1.46, "HSE06": 1.45, "DD-PBE0": 1.46, "HISS": 1.54, "HSE06, relaxed": 1.46}, "barrier's_range_across_methods": {"eV": 0.09, "percent_of_their_mean": 6}, "zero-point_change_eV": -0.11, "rates": {"100 °C": {"prefactor_THz": 180.0, "log10_of_the_rate_per_second": {"r²SCAN": -5.4, "HSE06": -5.4, "DD-PBE0": -5.5, "HISS": -6.6, "HSE06, relaxed": -5.5}, "range_in_decades": 1.2, "H's_rate_over_D's": 7.3}, "250 °C": {"prefactor_THz": 33.0, "log10_of_the_rate_per_second": {"r²SCAN": -0.5, "HSE06": -0.5, "DD-PBE0": -0.6, "HISS": -1.4, "HSE06, relaxed": -0.6}, "range_in_decades": 0.9, "H's_rate_over_D's": 3.3}, "400 °C": {"prefactor_THz": 16.0, "log10_of_the_rate_per_second": {"r²SCAN": 2.3, "HSE06": 2.3, "DD-PBE0": 2.2, "HISS": 1.6, "HSE06, relaxed": 2.3}, "range_in_decades": 0.7, "H's_rate_over_D's": 2.5}}}]}, {"charge": "−1", "start": {"hydrogen_is": "H on metal", "hydrogen": [{"nearest_O_Å": 2.227, "its_metals": "In at 1.84 Å (4 O), In at 1.91 Å (5 O)", "Bader_charge_e": -0.39}]}, "search": "42 relaxations at neighbouring places, 15 NEBs and 23 saddles", "ionising": "It can give electrons to the conduction band, as it becomes a hydroxyl. In r²SCAN the lowest such way found has its top 0.39 eV over the start. That is only an upper bound, and has no rate, since the band lies well over its true edge at this k-point. That way is lower than any hop that was found at this charge, so in r²SCAN it would probably ionise first.", "hops": [{"hop": "H moves among the metals", "saddles_on_the_way": 2, "H_moves_Å": [4.17], "film's_change": {"furthest_move": "O by 0.45 Å", "bonds_broken": "1 In–O", "bonds_made": "1 In–O"}, "saddle": {"its_unstable_mode_moves_most": "H", "hydrogen": [{"nearest_O_Å": 2.276, "its_metals": "In at 1.88 Å (4 O), In at 2.22 Å (6 O)", "Bader_charge_e": -0.46}], "atoms_within_3.5_Å_of_the_moving_H_xyz": "H 0.00 0.00 0.00; In 0.79 -1.71 0.10; In 1.47 1.52 0.69; O -1.29 -1.79 0.54; O 0.42 2.02 -1.15; O 2.40 -0.25 -0.23; O -0.49 1.78 1.68; In 1.17 0.31 -2.29; In -1.68 2.07 -0.33; In -1.49 0.08 2.37; O 0.96 -1.84 -2.04; O -2.38 0.66 -1.65; In -2.86 -0.94 -0.55; O 0.27 -0.84 3.07; O -3.03 0.58 0.97", "imaginary_wavenumber_cm⁻¹": 174}, "end": {"hydrogen_is": "H on metal", "hydrogen": [{"nearest_O_Å": 2.323, "its_metals": "Sn at 1.90 Å (5 O), In at 1.91 Å (4 O), In at 2.27 Å (4 O)", "Bader_charge_e": -0.52}]}, "end_over_the_start_eV": {"r²SCAN": -0.58, "HSE06": -0.64, "DD-PBE0": -0.64, "HISS": -0.76, "HSE06, relaxed": -0.64}, "barrier_eV": {"r²SCAN": 0.42, "HSE06": 0.48, "DD-PBE0": 0.48, "HISS": 0.58}, "barrier's_range_across_methods": {"eV": 0.15, "percent_of_their_mean": 32}, "zero-point_change_eV": -0.05, "rates": {"100 °C": {"prefactor_THz": 38.0, "log10_of_the_rate_per_second": {"r²SCAN": 7.9, "HSE06": 7.1, "DD-PBE0": 7.1, "HISS": 5.8}, "range_in_decades": 2.1, "H's_rate_over_D's": 1.4}, "250 °C": {"prefactor_THz": 29.0, "log10_of_the_rate_per_second": {"r²SCAN": 9.4, "HSE06": 8.9, "DD-PBE0": 8.9, "HISS": 7.9}, "range_in_decades": 1.5, "H's_rate_over_D's": 1.3}, "400 °C": {"prefactor_THz": 26.0, "log10_of_the_rate_per_second": {"r²SCAN": 10.3, "HSE06": 9.8, "DD-PBE0": 9.8, "HISS": 9.1}, "range_in_decades": 1.2, "H's_rate_over_D's": 1.2}}, "notes": ["At the saddle, relaxing in HSE06 led to another structure, with a move of 0.6 Å, so that has no value."]}, {"hop": "H moves among the metals", "saddles_on_the_way": 1, "H_moves_Å": [3.5], "film's_change": {"furthest_move": "O by 0.43 Å"}, "saddle": {"its_unstable_mode_moves_most": "H", "hydrogen": [{"nearest_O_Å": 1.806, "its_metals": "In at 1.73 Å (4 O), Zn at 1.89 Å (4 O)", "Bader_charge_e": -0.21}], "atoms_within_3.5_Å_of_the_moving_H_xyz": "H 0.00 0.00 0.00; In 0.34 0.81 -1.50; O -0.57 -0.73 1.55; Zn -1.88 -0.17 0.18; O 1.77 -0.76 -1.32; O -1.74 1.54 -0.85; O -0.19 2.10 1.81; In 3.13 0.05 -0.09; O 2.56 0.97 1.69; Sn -0.87 0.59 3.05; O -2.81 -1.79 -0.34; O -2.66 1.03 1.80; O 1.40 2.60 -1.71", "imaginary_wavenumber_cm⁻¹": 240}, "end": {"hydrogen_is": "H on metal", "hydrogen": [{"nearest_O_Å": 2.341, "its_metals": "Zn at 1.74 Å (4 O), In at 1.83 Å (4 O)", "Bader_charge_e": -0.38}]}, "end_over_the_start_eV": {"r²SCAN": 0.08, "HSE06": 0.04, "DD-PBE0": 0.04, "HISS": -0.04, "HSE06, relaxed": 0.04}, "barrier_eV": {"r²SCAN": 0.72, "HSE06": 0.7, "DD-PBE0": 0.71, "HISS": 0.72, "HSE06, relaxed": 0.68}, "barrier's_range_across_methods": {"eV": 0.04, "percent_of_their_mean": 6}, "zero-point_change_eV": -0.04, "rates": {"100 °C": {"prefactor_THz": 140.0, "log10_of_the_rate_per_second": {"HSE06": 4.7, "DD-PBE0": 4.5, "HISS": 4.5, "HSE06, relaxed": 5.0}, "range_in_decades": 0.5, "H's_rate_over_D's": 1.5}, "250 °C": {"prefactor_THz": 120.0, "log10_of_the_rate_per_second": {"HSE06": 7.3, "DD-PBE0": 7.2, "HISS": 7.2, "HSE06, relaxed": 7.5}, "range_in_decades": 0.4, "H's_rate_over_D's": 1.4}, "400 °C": {"prefactor_THz": 110.0, "log10_of_the_rate_per_second": {"HSE06": 8.8, "DD-PBE0": 8.7, "HISS": 8.7, "HSE06, relaxed": 9.0}, "range_in_decades": 0.3, "H's_rate_over_D's": 1.4}}, "notes": ["At the saddle, in r²SCAN, the highest filled level lies over the conduction edge or within 0.3 eV of it, so in a larger cell the band may take its electrons."]}], "notes": ["It also shifts to and from a neighbouring place, over less than 0.2 eV and with too low a barrier back to count as a hop."]}], "note_on_the_runs": "A run of rough relaxations has up to four, with the time of all and the steps of the longest.", "run_times": ["rough r²SCAN relaxations of a search, in our DFT code, 15 runs (151 atoms): 187 to 1,575 s each on 4 vCPUs (AMD EPYC, AMD EPYC 9755, Intel Xeon).", "rough r²SCAN bands, with their saddles and descents, in our DFT code, 53 runs (151 atoms): 218 to 3,147 s each on 4 vCPUs (AMD EPYC, AMD EPYC 9755, Intel Xeon).", "r²SCAN saddle search and single point, in our DFT code, 6 runs (151 atoms): 206 to 431 s each on 8 vCPUs (AMD EPYC, AMD EPYC 9755, Intel Xeon).", "single points in HSE06, DD-PBE0, HISS, with the search for lower states, in our DFT code, 10 runs (151 atoms): 37 to 99 s each on one H100.", "HSE06 saddle search and single point, in our DFT code, 5 runs (151 atoms): 28 to 47 s each on one H100.", "r²SCAN relaxation and single point, in our DFT code, 5 runs (151 atoms): 203 to 377 s each on 8 vCPUs (AMD EPYC, AMD EPYC 9755, Intel Xeon).", "HSE06 relaxation and single point, in our DFT code, 5 runs (151 atoms): 21 to 26 s each on one H100.", "the whole cell's rough r²SCAN force constants, by finite differences, in our DFT code, 8 runs (151 atoms): 144 to 203 s each on one H100.", "single points in r²SCAN, HSE06, DD-PBE0, HISS, with the search for lower states, in our DFT code, 2 runs (151 atoms): 45 to 71 s each on one H100."]}